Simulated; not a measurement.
{"formula": "C8H6ClN3O2S4", "space_group": "P-1", "property": "band gap under pressure", "method": {"name": "r²SCAN+rVV10, from cells of slightly less and more volume with the shape and atoms relaxed, at 0 K", "program": "dft", "known_error": "In our tests of r²SCAN on nine mostly stiff crystals without moments, the gap's dE/d ln V was on average 1.0 eV from the measured one and its dE/dP 7 meV per GPa, though a soft crystal's error per GPa can be many times that."}, "notes": ["Its molecules, chains or layers are only weakly bound to one another, so the modulus, and any slope per GPa, is rough."], "caution": "The crystal's structure or ground state is in some doubt; see the notes after the results.", "values": {"gap_slope_with_pressure_meV_per_GPa": null, "gap_slope_with_log_volume_eV": null, "least_direct_gap_slope_with_log_volume_eV": 1.58, "hydrostatic_bulk_modulus_GPa": 11.5}, "structure": {"cell": {"a": 8.06, "b": 9.029, "c": 9.727, "alpha": 112.28, "beta": 95.73, "gamma": 100.8}, "sites": [["C", "2i", 0.015, 0.2409, 0.1983], ["C", "2i", 0.0772, 0.6962, 0.8885], ["C", "2i", 0.1961, 0.5178, 0.9376], ["C", "2i", 0.2126, 0.224, 0.7751], ["C", "2i", 0.2384, 0.6235, 0.5268], ["C", "2i", 0.2463, 0.37, 0.9132], ["C", "2i", 0.2514, 0.6527, 0.086], ["C", "2i", 0.4715, 0.1514, 0.4366], ["H", "2i", 0.1705, 0.5287, 0.5587], ["H", "2i", 0.1794, 0.728, 0.5559], ["H", "2i", 0.2438, 0.5725, 0.4066], ["H", "2i", 0.3368, 0.095, 0.3839], ["H", "2i", 0.4497, 0.9379, 0.5939], ["H", "2i", 0.4855, 0.2124, 0.5591], ["O", "2i", 0.3411, 0.6542, 0.1963], ["O", "2i", 0.4379, 0.7912, 0.7959], ["N", "2i", 0.0906, 0.1867, 0.2676], ["N", "2i", 0.0999, 0.547, 0.8325], ["N", "2i", 0.266, 0.0958, 0.7726], ["S", "2i", 0.1692, 0.8204, 0.0787], ["S", "2i", 0.365, 0.3513, 0.0604], ["S", "2i", 0.3709, 0.1109, 0.9298], ["S", "2i", 0.4537, 0.6961, 0.6334], ["Cl", "2i", 0.106, 0.2118, 0.6084]], "relaxed_in": "r²SCAN+rVV10", "starting_structure": "a measured one from the Crystallography Open Database"}, "ground_state": {"method": "r²SCAN+rVV10", "program": "dft", "energy_above_hull_meV_per_atom": 363, "band_gap_eV": 1.61, "magnetic_order": "none"}, "notes_on_the_results": {"notes": ["With 2% less and more volume (steps of 0.02 in ln V), and the shape and atoms relaxed, the pressure changes by +0.25 and −0.21 GPa, which is a bulk modulus of 11.5 GPa. Each 1% of volume changes a by 0.59%, b by 0.07% and c by 0.25%, and the angles too.", "The r²SCAN+rVV10 gap changes by −33 meV when squeezed and by +21 meV when stretched. Those make no single slope, as the bottom of the conduction bands moves to another k-point when stretched. The squeezed side alone gives a dE/d ln V of 1.63 eV and the stretched side 1.07, and neither counts as a result.", "The least direct gap changes by −33 meV when squeezed and by +31 meV when stretched, so its dE/d ln V is 1.58 eV and its dE/dP is −137.5 meV per GPa.", "The remaining notes are on the crystal's structure and ground state.", "Its volume ends 5% smaller than in the measured structure from which it began. The calculation leaves out thermal and zero-point expansion.", "In our tests on crystals of molecules, so narrow a gap in r²SCAN+rVV10 was typically 25 to 40% narrower than HSE06's, which may itself be too narrow."]}, "run_times": {"this_property": ["r²SCAN+rVV10 relaxation in a fixed cell, 11 runs (48 atoms, 80 k-points): from 44 s (6 steps) to 3.2 min (10 steps) on 16 vCPUs, summing to 23 min.", "r²SCAN+rVV10 single point with band energies, 3 runs (48 atoms, 18 k-points): from 23 s to 35 s (both of those: bands at 64 k-points) on 16 vCPUs (Intel Xeon), summing to 88 s.", "Together these used 6.5 vCPU-hours."]}}